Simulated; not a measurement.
{"material": "amorphous Ga₀.₈Ho₀.₂O₁.₅ on GaN", "family": "amorphous insulators on GaN and silicon carbide", "design": {"channel": "GaN", "host": "Ga", "guest": "Ho", "share": 0.2, "nitrogen": 0}, "what": "one periodic stack of amorphous Ga₀.₈Ho₀.₂O₁.₅ and GaN(0001), with two interfaces", "formula": "Ga160Ho10H18N120O84", "method": "Quenched from the melt with the learned potential PET-MAD, and partly relaxed in r²SCAN (our DFT code) with the channel's inner planes held. The barriers use this stack's line-up, HSE06 edges for the channel, and dielectric-dependent PBE0 edges for the vibrating glass. The channel is two mirrored halves, whose backs are capped with hydrogen and face each other across a gap.", "check_against_measurements": {"summary": "Barriers for holes were compared with 18 photoemission values from three groups, mostly of simple oxides on GaN. A change of insulator within one group's values was 0.63 eV off, against 1.03 eV for predicting no change, but among the metal oxides alone it was hardly better than predicting no change. Barriers for electrons failed the same check (1.6 eV off, no better than no change), and oxynitrides, the interface's own dipole and the other properties are unchecked.", "properties": {"barrier for holes": {"bar": "missed, with an error in a change of 0.63 eV, where 0.5 was allowed and predicting no change gives 1.03", "least_change_taken_as_resolved": "0.65 eV"}}, "failed": {"barrier for electrons": "an error in a change of 1.63 eV, against a bar of 0.50 and 1.60 for predicting no change"}}, "known_limit": "Against 12 measured cases on GaN and SiC, ten of this method's conduction edges were within about 0.8 eV, as often high as low. MgO's was about 3 eV too low, and that of an oxide of Al and Ti 1.5 eV too high. So a change in the barrier for electrons between insulators was no better than predicting none. Where our DFT code holds a lanthanide's 4f shell in the core, it uses pslibrary's PAW files with an added f projector. That projector was set by agreement with VASP, so a repeat in VASP isn't wholly independent.", "caveats": ["The learned potential treated Ho as Y. DFT has Ho with its 4f shell in the core, so the edges leave out any 4f levels.", "By our own rule, a cell is partly crystallised if its cations' strongest Bragg peak is over half a perfect crystal's. Glassy ones have 0.15 to 0.4 of it, and some lie between.", "The hybrid's gaps of these glasses can miss those of real films by about 2 eV either way. Silica's is 9.9 eV against a measured 8.9 (Afanas'ev and Stesmans, 2000), and MgO's barriers on GaN are 2.3 eV for holes and 0.1 for electrons, against a measured 1.2 and 2.8 (Supardan and colleagues, 2019)."], "against_photoemission": "This very pair wasn't compared. In the check's Ga₂O₃ on GaN, the insulator's conduction edge over the channel's valence edge is 0.38 eV below one group's measured value, and the barrier for holes is within 0.1 eV of one group's measured value. This design may miss by another amount.", "quench_ps": 13.8, "partly_crystallised": false, "strongest_bragg_peak_of_the_cations": 0.221, "barriers_ev": {"electrons": 0.484, "holes": 1.436}, "r2scan_gap_at_one_k_point_ev": 2.353, "largest_force_left_ev_angstrom": 0.218, "structure_from_learned_potential": {"lattice_angstrom": [[9.567, 5.524, 0.0], [-9.567, 5.524, 0.0], [0.0, 0.0, 46.619]], "sites_fractional": [["Ga", 0.0019, 0.5119, 0.6014], ["Ga", 0.1666, 0.8368, 0.6014], ["Ga", 0.0064, 0.0059, 0.6014], ["Ga", 0.1728, 0.3406, 0.6013], ["Ga", 0.3364, 0.6695, 0.602], ["Ga", 0.3338, 0.1689, 0.6021], ["Ga", 0.4999, 0.5034, 0.6024], ["Ga", 0.6674, 0.8377, 0.6023], ["Ga", 0.4991, 0.002, 0.602], ["Ga", 0.6655, 0.3377, 0.6035], ["Ga", 0.8308, 0.6679, 0.6017], ["Ga", 0.8356, 0.1728, 0.6], ["N", 0.1705, 0.6721, 0.5876], ["N", 0.3331, 0.0016, 0.5877], ["N", 0.1709, 0.1733, 0.5876], ["N", 0.3382, 0.506, 0.5874], ["N", 0.503, 0.8385, 0.5881], ["N", 0.5009, 0.3375, 0.5885], ["N", 0.6663, 0.6705, 0.5887], ["N", 0.8355, 0.0039, 0.5879], ["N", 0.6655, 0.1709, 0.5891], ["N", 0.8306, 0.501, 0.588], ["N", 0.9989, 0.8342, 0.5884], ["N", 0.0038, 0.3425, 0.5885], ["Ga", 0.1675, 0.6674, 0.5461], ["Ga", 0.3332, 0.0001, 0.5462], ["Ga", 0.1676, 0.1676, 0.5461], ["Ga", 0.3344, 0.501, 0.546], ["Ga", 0.5005, 0.834, 0.5464], ["Ga", 0.5002, 0.3339, 0.5467], ["Ga", 0.6664, 0.6671, 0.5465], ["Ga", 0.8335, 0.9999, 0.5462], ["Ga", 0.6659, 0.1674, 0.5465], ["Ga", 0.8326, 0.4995, 0.5463], ["Ga", 0.9999, 0.8332, 0.5463], ["Ga", 0.0011, 0.3351, 0.5463], ["N", 0.0, 0.5, 0.5324], ["N", 0.1667, 0.8333, 0.5324], ["N", 0.0, 0.0, 0.5324], ["N", 0.1667, 0.3333, 0.5324], ["N", 0.3333, 0.6667, 0.5324], ["N", 0.3333, 0.1667, 0.5324], ["N", 0.5, 0.5, 0.5324], ["N", 0.6667, 0.8333, 0.5324], ["N", 0.5, 0.0, 0.5324], ["N", 0.6667, 0.3333, 0.5324], ["N", 0.8333, 0.6667, 0.5324], ["N", 0.8333, 0.1667, 0.5324], ["Ga", 0.0, 0.5, 0.4904], ["Ga", 0.1667, 0.8333, 0.4904], ["Ga", 0.0, 0.0, 0.4904], ["Ga", 0.1667, 0.3333, 0.4904], ["Ga", 0.3333, 0.6667, 0.4904], ["Ga", 0.3333, 0.1667, 0.4904], ["Ga", 0.5, 0.5, 0.4904], ["Ga", 0.6667, 0.8333, 0.4904], ["Ga", 0.5, 0.0, 0.4904], ["Ga", 0.6667, 0.3333, 0.4904], ["Ga", 0.8333, 0.6667, 0.4904], ["Ga", 0.8333, 0.1667, 0.4904], ["N", 0.1667, 0.6667, 0.4767], ["N", 0.3333, 1.0, 0.4767], ["N", 0.1667, 0.1667, 0.4767], ["N", 0.3333, 0.5, 0.4767], ["N", 0.5, 0.8333, 0.4767], ["N", 0.5, 0.3333, 0.4767], ["N", 0.6667, 0.6667, 0.4767], ["N", 0.8333, 1.0, 0.4767], ["N", 0.6667, 0.1667, 0.4767], ["N", 0.8333, 0.5, 0.4767], ["N", 0.0, 0.8333, 0.4767], ["N", 1.0, 0.3333, 0.4767], ["Ga", 0.1667, 0.6667, 0.4347], ["Ga", 0.3333, 1.0, 0.4347], ["Ga", 0.1667, 0.1667, 0.4347], ["Ga", 0.3333, 0.5, 0.4347], ["Ga", 0.5, 0.8333, 0.4347], ["Ga", 0.5, 0.3333, 0.4347], ["Ga", 0.6667, 0.6667, 0.4347], ["Ga", 0.8333, 1.0, 0.4347], ["Ga", 0.6667, 0.1667, 0.4347], ["Ga", 0.8333, 0.5, 0.4347], ["Ga", 0.0, 0.8333, 0.4347], ["Ga", 1.0, 0.3333, 0.4347], ["N", 0.0, 0.5, 0.421], ["N", 0.1667, 0.8333, 0.421], ["N", 0.0, 0.0, 0.421], ["N", 0.1667, 0.3333, 0.421], ["N", 0.3333, 0.6667, 0.421], ["N", 0.3333, 0.1667, 0.421], ["N", 0.5, 0.5, 0.421], ["N", 0.6667, 0.8333, 0.421], ["N", 0.5, 0.0, 0.421], ["N", 0.6667, 0.3333, 0.421], ["N", 0.8333, 0.6667, 0.421], ["N", 0.8333, 0.1667, 0.421], ["Ga", 0.0, 0.5, 0.379], ["Ga", 0.1667, 0.8333, 0.379], ["Ga", 0.0, 0.0, 0.379], ["Ga", 0.1667, 0.3333, 0.379], ["Ga", 0.3333, 0.6667, 0.379], ["Ga", 0.3333, 0.1667, 0.379], ["Ga", 0.5, 0.5, 0.379], ["Ga", 0.6667, 0.8333, 0.379], ["Ga", 0.5, 0.0, 0.379], ["Ga", 0.6667, 0.3333, 0.379], ["Ga", 0.8333, 0.6667, 0.379], ["Ga", 0.8333, 0.1667, 0.379], ["N", 0.1667, 0.6667, 0.3653], ["N", 0.3333, 1.0, 0.3653], ["N", 0.1667, 0.1667, 0.3653], ["N", 0.3333, 0.5, 0.3653], ["N", 0.5, 0.8333, 0.3653], ["N", 0.5, 0.3333, 0.3653], ["N", 0.6667, 0.6667, 0.3653], ["N", 0.8333, 1.0, 0.3653], ["N", 0.6667, 0.1667, 0.3653], ["N", 0.8333, 0.5, 0.3653], ["N", 0.0, 0.8333, 0.3653], ["N", 1.0, 0.3333, 0.3653], ["H", 0.3333, 1.0, 0.3434], ["H", 0.1667, 0.1667, 0.3434], ["H", 0.3333, 0.5, 0.3434], ["H", 0.5, 0.8333, 0.3434], ["H", 0.6667, 0.6667, 0.3434], ["H", 0.6667, 0.1667, 0.3434], ["H", 0.8333, 0.5, 0.3434], ["H", 0.0, 0.8333, 0.3434], ["H", 1.0, 0.3333, 0.3434], ["Ga", 0.0025, 0.496, 0.9995], ["Ga", 0.1614, 0.8271, 0.0019], ["Ga", 0.0011, 0.9978, 0.9998], ["Ga", 0.1681, 0.3276, 0.0004], ["Ga", 0.3304, 0.6599, 0.9995], ["Ga", 0.3318, 0.1612, 0.0004], ["Ga", 0.5017, 0.4953, 0.9986], ["Ga", 0.6651, 0.8321, 0.9983], ["Ga", 0.4948, 0.9914, 0.0016], ["Ga", 0.6704, 0.3233, 0.9976], ["Ga", 0.8313, 0.6589, 0.001], ["Ga", 0.8405, 0.1654, 0.0019], ["N", 0.1668, 0.6628, 0.0137], ["N", 0.3299, 0.9952, 0.0145], ["N", 0.1672, 0.1624, 0.0143], ["N", 0.3348, 0.4951, 0.0132], ["N", 0.4967, 0.8255, 0.0139], ["N", 0.5029, 0.3285, 0.0119], ["N", 0.6656, 0.6645, 0.0128], ["N", 0.8329, 0.9936, 0.0136], ["N", 0.6666, 0.1574, 0.0138], ["N", 0.8337, 0.4926, 0.0135], ["N", 0.9961, 0.829, 0.0144], ["N", 0.0049, 0.333, 0.0146], ["Ga", 0.1668, 0.6658, 0.0557], ["Ga", 0.333, 0.9997, 0.0561], ["Ga", 0.1666, 0.1661, 0.0558], ["Ga", 0.3338, 0.4994, 0.0552], ["Ga", 0.4998, 0.832, 0.0555], ["Ga", 0.5011, 0.3332, 0.0547], ["Ga", 0.6664, 0.6668, 0.055], ["Ga", 0.833, 0.9984, 0.0555], ["Ga", 0.6668, 0.1661, 0.0556], ["Ga", 0.8334, 0.4986, 0.0553], ["Ga", 0.9993, 0.8331, 0.0559], ["Ga", 0.001, 0.3338, 0.056], ["N", 0.0, 0.5, 0.0694], ["N", 0.1667, 0.8333, 0.0694], ["N", 0.0, 0.0, 0.0694], ["N", 0.1667, 0.3333, 0.0694], ["N", 0.3333, 0.6667, 0.0694], ["N", 0.3333, 0.1667, 0.0694], ["N", 0.5, 0.5, 0.0694], ["N", 0.6667, 0.8333, 0.0694], ["N", 0.5, 0.0, 0.0694], ["N", 0.6667, 0.3333, 0.0694], ["N", 0.8333, 0.6667, 0.0694], ["N", 0.8333, 0.1667, 0.0694], ["Ga", 0.0, 0.5, 0.1114], ["Ga", 0.1667, 0.8333, 0.1114], ["Ga", 0.0, 0.0, 0.1114], ["Ga", 0.1667, 0.3333, 0.1114], ["Ga", 0.3333, 0.6667, 0.1114], ["Ga", 0.3333, 0.1667, 0.1114], ["Ga", 0.5, 0.5, 0.1114], ["Ga", 0.6667, 0.8333, 0.1114], ["Ga", 0.5, 0.0, 0.1114], ["Ga", 0.6667, 0.3333, 0.1114], ["Ga", 0.8333, 0.6667, 0.1114], ["Ga", 0.8333, 0.1667, 0.1114], ["N", 0.1667, 0.6667, 0.1252], ["N", 0.3333, 1.0, 0.1252], ["N", 0.1667, 0.1667, 0.1252], ["N", 0.3333, 0.5, 0.1252], ["N", 0.5, 0.8333, 0.1252], ["N", 0.5, 0.3333, 0.1252], ["N", 0.6667, 0.6667, 0.1252], ["N", 0.8333, 1.0, 0.1252], ["N", 0.6667, 0.1667, 0.1252], ["N", 0.8333, 0.5, 0.1252], ["N", 0.0, 0.8333, 0.1252], ["N", 1.0, 0.3333, 0.1252], ["Ga", 0.1667, 0.6667, 0.1671], ["Ga", 0.3333, 1.0, 0.1671], ["Ga", 0.1667, 0.1667, 0.1671], ["Ga", 0.3333, 0.5, 0.1671], ["Ga", 0.5, 0.8333, 0.1671], ["Ga", 0.5, 0.3333, 0.1671], ["Ga", 0.6667, 0.6667, 0.1671], ["Ga", 0.8333, 1.0, 0.1671], ["Ga", 0.6667, 0.1667, 0.1671], ["Ga", 0.8333, 0.5, 0.1671], ["Ga", 0.0, 0.8333, 0.1671], ["Ga", 1.0, 0.3333, 0.1671], ["N", 0.0, 0.5, 0.1809], ["N", 0.1667, 0.8333, 0.1809], ["N", 0.0, 0.0, 0.1809], ["N", 0.1667, 0.3333, 0.1809], ["N", 0.3333, 0.6667, 0.1809], ["N", 0.3333, 0.1667, 0.1809], ["N", 0.5, 0.5, 0.1809], ["N", 0.6667, 0.8333, 0.1809], ["N", 0.5, 0.0, 0.1809], ["N", 0.6667, 0.3333, 0.1809], ["N", 0.8333, 0.6667, 0.1809], ["N", 0.8333, 0.1667, 0.1809], ["Ga", 0.0, 0.5, 0.2228], ["Ga", 0.1667, 0.8333, 0.2228], ["Ga", 0.0, 0.0, 0.2228], ["Ga", 0.1667, 0.3333, 0.2228], ["Ga", 0.3333, 0.6667, 0.2228], ["Ga", 0.3333, 0.1667, 0.2228], ["Ga", 0.5, 0.5, 0.2228], ["Ga", 0.6667, 0.8333, 0.2228], ["Ga", 0.5, 0.0, 0.2228], ["Ga", 0.6667, 0.3333, 0.2228], ["Ga", 0.8333, 0.6667, 0.2228], ["Ga", 0.8333, 0.1667, 0.2228], ["N", 0.1667, 0.6667, 0.2366], ["N", 0.3333, 1.0, 0.2366], ["N", 0.1667, 0.1667, 0.2366], ["N", 0.3333, 0.5, 0.2366], ["N", 0.5, 0.8333, 0.2366], ["N", 0.5, 0.3333, 0.2366], ["N", 0.6667, 0.6667, 0.2366], ["N", 0.8333, 1.0, 0.2366], ["N", 0.6667, 0.1667, 0.2366], ["N", 0.8333, 0.5, 0.2366], ["N", 0.0, 0.8333, 0.2366], ["N", 1.0, 0.3333, 0.2366], ["H", 0.3333, 1.0, 0.2585], ["H", 0.1667, 0.1667, 0.2585], ["H", 0.3333, 0.5, 0.2585], ["H", 0.5, 0.8333, 0.2585], ["H", 0.6667, 0.6667, 0.2585], ["H", 0.6667, 0.1667, 0.2585], ["H", 0.8333, 0.5, 0.2585], ["H", 0.0, 0.8333, 0.2585], ["H", 1.0, 0.3333, 0.2585], ["Ho", 0.6853, 0.0822, 0.9387], ["Ga", 0.7448, 0.6293, 0.7232], ["O", 0.0938, 0.9159, 0.7647], ["Ho", 0.0086, 0.3657, 0.6625], ["O", 0.7491, 0.0079, 0.8347], ["O", 0.8327, 0.9725, 0.6901], ["Ga", 0.3606, 0.7053, 0.712], ["Ga", 0.4285, 0.0384, 0.7705], ["O", 0.2516, 0.9223, 0.9094], ["O", 0.5116, 0.5177, 0.959], ["O", 0.5707, 0.5335, 0.7425], ["O", 0.6725, 0.1599, 0.6913], ["O", 0.4691, 0.9038, 0.8594], ["Ho", 0.1533, 0.8459, 0.7217], ["Ga", 0.8099, 0.8719, 0.8298], ["O", 0.0274, 0.4904, 0.9597], ["Ga", 0.5371, 0.1628, 0.6628], ["Ho", 0.3415, 0.9855, 0.8326], ["O", 0.7017, 0.3082, 0.9599], ["O", 0.7401, 0.0033, 0.8965], ["O", 0.4273, 0.1451, 0.6937], ["Ga", 0.5031, 0.6795, 0.943], ["Ga", 0.2346, 0.4437, 0.8244], ["O", 0.9031, 0.0086, 0.7957], ["O", 0.1525, 0.8292, 0.9618], ["O", 0.0573, 0.2412, 0.6914], ["O", 0.9289, 0.4722, 0.8561], ["O", 0.9606, 0.9716, 0.8543], ["O", 0.8746, 0.1697, 0.9631], ["O", 0.0591, 0.6123, 0.9078], ["O", 0.2748, 0.7896, 0.6925], ["O", 0.9409, 0.7813, 0.9089], ["O", 0.5053, 0.5114, 0.643], ["O", 0.6953, 0.8676, 0.6419], ["Ga", 0.4936, 0.4358, 0.9223], ["O", 0.6277, 0.3986, 0.9064], ["Ga", 0.3402, 0.4645, 0.6651], ["O", 0.4909, 0.4588, 0.7967], ["O", 0.3378, 0.8719, 0.7927], ["O", 0.0753, 0.1172, 0.9054], ["Ga", 0.282, 0.6977, 0.777], ["O", 0.7088, 0.0569, 0.7523], ["Ga", 0.008, 0.0711, 0.7061], ["O", 0.9991, 0.5358, 0.6411], ["Ho", 0.1606, 0.1428, 0.7786], ["O", 0.5138, 0.6033, 0.9082], ["O", 0.9466, 0.4147, 0.703], ["Ho", 0.2364, 0.2111, 0.8678], ["Ga", 0.7688, 0.3453, 0.8358], ["O", 0.3304, 0.6442, 0.9593], ["O", 0.6661, 0.6541, 0.6889], ["O", 0.8229, 0.2587, 0.8087], ["O", 0.4819, 0.9941, 0.6425], ["O", 0.0219, 0.9958, 0.9601], ["Ga", 0.4709, 0.2794, 0.8032], ["O", 0.6336, 0.7061, 0.8418], ["O", 0.145, 0.029, 0.7005], ["Ga", 0.8665, 0.0297, 0.6517], ["Ga", 0.7636, 0.2343, 0.7705], ["Ga", 0.6602, 0.0372, 0.8642], ["O", 0.1064, 0.2728, 0.8099], ["O", 0.2782, 0.3551, 0.7522], ["Ga", 0.3969, 0.9034, 0.8955], ["O", 0.1581, 0.3034, 0.9606], ["O", 0.1447, 0.4287, 0.9115], ["Ga", 0.984, 0.8247, 0.9464], ["Ga", 0.6596, 0.5112, 0.6624], ["O", 0.3509, 0.1544, 0.6404], ["Ga", 0.3251, 0.8227, 0.6552], ["Ga", 0.4253, 0.5298, 0.7651], ["Ga", 0.9875, 0.5505, 0.7637], ["O", 0.8512, 0.6554, 0.9618], ["O", 0.0175, 0.0229, 0.6402], ["Ga", 0.0049, 0.392, 0.8833], ["O", 0.8228, 0.7292, 0.8074], ["Ga", 0.7631, 0.3366, 0.7102], ["O", 0.6494, 0.3379, 0.6442], ["Ga", 0.6475, 0.576, 0.8187], ["Ga", 0.201, 0.605, 0.9287], ["Ga", 0.5489, 0.2282, 0.8884], ["Ga", 0.9182, 0.0528, 0.8841], ["Ga", 0.9133, 0.7849, 0.7725], ["O", 0.5298, 0.0764, 0.9093], ["O", 0.5435, 0.8468, 0.7001], ["O", 0.6521, 0.4109, 0.8257], ["O", 0.9996, 0.1246, 0.7436], ["Ho", 0.4359, 0.6446, 0.8685], ["O", 0.3323, 0.2824, 0.9122], ["O", 0.1482, 0.7943, 0.8544], ["O", 0.5303, 0.1435, 0.8024], ["O", 0.4721, 0.9845, 0.9621], ["Ho", 0.1075, 0.375, 0.7289], ["O", 0.4068, 0.6817, 0.7491], ["Ga", 0.6648, 0.8105, 0.6802], ["O", 0.1918, 0.3757, 0.64], ["O", 0.2018, 0.5544, 0.8509], ["Ho", 0.835, 0.4821, 0.9318], ["O", 0.3525, 0.3348, 0.6881], ["O", 0.3905, 0.1404, 0.8675], ["O", 0.8722, 0.3073, 0.9142], ["O", 0.6628, 0.279, 0.7454], ["O", 0.1583, 0.6528, 0.7448], ["O", 0.6411, 0.8442, 0.9586], ["O", 0.312, 0.138, 0.9601], ["O", 0.1615, 0.8223, 0.6417], ["Ga", 0.9217, 0.1673, 0.8229], ["Ho", 0.4646, 0.3178, 0.7265], ["Ga", 0.9904, 0.6841, 0.6596], ["O", 0.353, 0.6846, 0.641], ["Ga", 0.0846, 0.7783, 0.892], ["O", 0.0811, 0.6167, 0.7988], ["O", 0.966, 0.715, 0.6968], ["O", 0.2883, 0.1548, 0.8188], ["O", 0.8502, 0.1786, 0.6397], ["O", 0.3464, 0.4269, 0.8525], ["Ga", 0.0866, 0.6193, 0.8377], ["Ga", 0.2788, 0.1527, 0.675], ["Ga", 0.8275, 0.9862, 0.7585], ["O", 0.3275, 0.5749, 0.7964], ["O", 0.8208, 0.6456, 0.6416], ["O", 0.9795, 0.2315, 0.8627], ["O", 0.4186, 0.9585, 0.7364], ["O", 0.2724, 0.5303, 0.6949], ["O", 0.9442, 0.3689, 0.7595], ["O", 0.3756, 0.1764, 0.7649], ["Ga", 0.1807, 0.1731, 0.939], ["O", 0.8714, 0.6184, 0.7531], ["O", 0.8051, 0.8179, 0.7456], ["Ga", 0.0128, 0.325, 0.9428], ["Ga", 0.5869, 0.0175, 0.7183], ["Ga", 0.3165, 0.9814, 0.9474], ["O", 0.3667, 0.7334, 0.907], ["O", 0.6847, 0.4467, 0.6997], ["O", 0.6756, 0.2122, 0.8634]]}, "structure_after_r2scan": {"lattice_angstrom": [[9.567, 5.524, 0.0], [-9.567, 5.524, 0.0], [0.0, 0.0, 46.619]], "sites_fractional": [["Ga", 0.003, 0.511, 0.6014], ["Ga", 0.1684, 0.8369, 0.6012], ["Ga", 0.008, 0.006, 0.6015], ["Ga", 0.1745, 0.3408, 0.6013], ["Ga", 0.3372, 0.6704, 0.6023], ["Ga", 0.3348, 0.1688, 0.6024], ["Ga", 0.5011, 0.5033, 0.6028], ["Ga", 0.6692, 0.8381, 0.6024], ["Ga", 0.5007, 0.0024, 0.6021], ["Ga", 0.6666, 0.3377, 0.6037], ["Ga", 0.8318, 0.6676, 0.6018], ["Ga", 0.8372, 0.1731, 0.6002], ["N", 0.1713, 0.6718, 0.5875], ["N", 0.3348, 0.0022, 0.5878], ["N", 0.1723, 0.1735, 0.5877], ["N", 0.3399, 0.5069, 0.5877], ["N", 0.5047, 0.839, 0.5883], ["N", 0.502, 0.3376, 0.5887], ["N", 0.6673, 0.6705, 0.5889], ["N", 0.8369, 0.0043, 0.588], ["N", 0.6672, 0.1712, 0.5892], ["N", 0.8317, 0.501, 0.588], ["N", 0.0, 0.8341, 0.5885], ["N", 0.0053, 0.3423, 0.5885], ["Ga", 0.1677, 0.6674, 0.5461], ["Ga", 0.3335, 0.0003, 0.5462], ["Ga", 0.1679, 0.1678, 0.5462], ["Ga", 0.3347, 0.5013, 0.5462], ["Ga", 0.5007, 0.8341, 0.5465], ["Ga", 0.5003, 0.334, 0.5468], ["Ga", 0.6664, 0.667, 0.5466], ["Ga", 0.8336, 0.0, 0.5463], ["Ga", 0.6661, 0.1674, 0.5466], ["Ga", 0.8326, 0.4995, 0.5463], ["Ga", 0.9999, 0.8332, 0.5464], ["Ga", 0.0014, 0.3351, 0.5464], ["N", 0.0, 0.5, 0.5324], ["N", 0.1667, 0.8333, 0.5324], ["N", 0.0, 0.0, 0.5324], ["N", 0.1667, 0.3333, 0.5324], ["N", 0.3333, 0.6667, 0.5324], ["N", 0.3333, 0.1667, 0.5324], ["N", 0.5, 0.5, 0.5324], ["N", 0.6667, 0.8333, 0.5324], ["N", 0.5, 0.0, 0.5324], ["N", 0.6667, 0.3333, 0.5324], ["N", 0.8333, 0.6667, 0.5324], ["N", 0.8333, 0.1667, 0.5324], ["Ga", 0.0, 0.5, 0.4904], ["Ga", 0.1667, 0.8333, 0.4904], ["Ga", 0.0, 0.0, 0.4904], ["Ga", 0.1667, 0.3333, 0.4904], ["Ga", 0.3333, 0.6667, 0.4904], ["Ga", 0.3333, 0.1667, 0.4904], ["Ga", 0.5, 0.5, 0.4904], ["Ga", 0.6667, 0.8333, 0.4904], ["Ga", 0.5, 0.0, 0.4904], ["Ga", 0.6667, 0.3333, 0.4904], ["Ga", 0.8333, 0.6667, 0.4904], ["Ga", 0.8333, 0.1667, 0.4904], ["N", 0.1667, 0.6667, 0.4767], ["N", 0.3333, 1.0, 0.4767], ["N", 0.1667, 0.1667, 0.4767], ["N", 0.3333, 0.5, 0.4767], ["N", 0.5, 0.8333, 0.4767], ["N", 0.5, 0.3333, 0.4767], ["N", 0.6667, 0.6667, 0.4767], ["N", 0.8333, 1.0, 0.4767], ["N", 0.6667, 0.1667, 0.4767], ["N", 0.8333, 0.5, 0.4767], ["N", 0.0, 0.8333, 0.4767], ["N", 1.0, 0.3333, 0.4767], ["Ga", 0.1667, 0.6667, 0.4347], ["Ga", 0.3333, 1.0, 0.4347], ["Ga", 0.1667, 0.1667, 0.4347], ["Ga", 0.3333, 0.5, 0.4347], ["Ga", 0.5, 0.8333, 0.4347], ["Ga", 0.5, 0.3333, 0.4347], ["Ga", 0.6667, 0.6667, 0.4347], ["Ga", 0.8333, 1.0, 0.4347], ["Ga", 0.6667, 0.1667, 0.4347], ["Ga", 0.8333, 0.5, 0.4347], ["Ga", 0.0, 0.8333, 0.4347], ["Ga", 1.0, 0.3333, 0.4347], ["N", 0.0, 0.5, 0.421], ["N", 0.1667, 0.8333, 0.421], ["N", 0.0, 0.0, 0.421], ["N", 0.1667, 0.3333, 0.421], ["N", 0.3333, 0.6667, 0.421], ["N", 0.3333, 0.1667, 0.421], ["N", 0.5, 0.5, 0.421], ["N", 0.6667, 0.8333, 0.421], ["N", 0.5, 0.0, 0.421], ["N", 0.6667, 0.3333, 0.421], ["N", 0.8333, 0.6667, 0.421], ["N", 0.8333, 0.1667, 0.421], ["Ga", 0.0, 0.5, 0.379], ["Ga", 0.1667, 0.8333, 0.379], ["Ga", 0.0, 0.0, 0.379], ["Ga", 0.1667, 0.3333, 0.379], ["Ga", 0.3333, 0.6667, 0.379], ["Ga", 0.3333, 0.1667, 0.379], ["Ga", 0.5, 0.5, 0.379], ["Ga", 0.6667, 0.8333, 0.379], ["Ga", 0.5, 0.0, 0.379], ["Ga", 0.6667, 0.3333, 0.379], ["Ga", 0.8333, 0.6667, 0.379], ["Ga", 0.8333, 0.1667, 0.379], ["N", 0.1667, 0.6667, 0.3653], ["N", 0.3333, 1.0, 0.3653], ["N", 0.1667, 0.1667, 0.3653], ["N", 0.3333, 0.5, 0.3653], ["N", 0.5, 0.8333, 0.3653], ["N", 0.5, 0.3333, 0.3653], ["N", 0.6667, 0.6667, 0.3653], ["N", 0.8333, 1.0, 0.3653], ["N", 0.6667, 0.1667, 0.3653], ["N", 0.8333, 0.5, 0.3653], ["N", 0.0, 0.8333, 0.3653], ["N", 1.0, 0.3333, 0.3653], ["H", 0.3333, 1.0, 0.3434], ["H", 0.1667, 0.1667, 0.3434], ["H", 0.3333, 0.5, 0.3434], ["H", 0.5, 0.8333, 0.3434], ["H", 0.6667, 0.6667, 0.3434], ["H", 0.6667, 0.1667, 0.3434], ["H", 0.8333, 0.5, 0.3434], ["H", 0.0, 0.8333, 0.3434], ["H", 1.0, 0.3333, 0.3434], ["Ga", 0.9988, 0.4953, 0.9995], ["Ga", 0.1606, 0.8286, 0.0019], ["Ga", 0.9989, 0.9986, 0.9999], ["Ga", 0.1645, 0.3281, 0.9999], ["Ga", 0.327, 0.6604, 0.9991], ["Ga", 0.3297, 0.1626, 0.0003], ["Ga", 0.4984, 0.4945, 0.9985], ["Ga", 0.6616, 0.8304, 0.9983], ["Ga", 0.4939, 0.9931, 0.0013], ["Ga", 0.6668, 0.3249, 0.9988], ["Ga", 0.8293, 0.6587, 0.0001], ["Ga", 0.8357, 0.1646, 0.0017], ["N", 0.164, 0.6629, 0.0135], ["N", 0.329, 0.9967, 0.0144], ["N", 0.165, 0.1636, 0.0142], ["N", 0.3319, 0.4956, 0.0128], ["N", 0.4944, 0.8259, 0.0136], ["N", 0.4993, 0.3292, 0.0124], ["N", 0.6635, 0.6637, 0.0124], ["N", 0.8297, 0.993, 0.0134], ["N", 0.6642, 0.1582, 0.0141], ["N", 0.8324, 0.4946, 0.0137], ["N", 0.9941, 0.829, 0.0142], ["N", 0.0015, 0.3321, 0.0145], ["Ga", 0.1665, 0.6658, 0.0556], ["Ga", 0.333, 0.0, 0.0561], ["Ga", 0.1665, 0.1664, 0.0558], ["Ga", 0.3333, 0.4995, 0.0551], ["Ga", 0.4994, 0.8321, 0.0554], ["Ga", 0.5003, 0.3333, 0.055], ["Ga", 0.6663, 0.6667, 0.0549], ["Ga", 0.8325, 0.9984, 0.0554], ["Ga", 0.6664, 0.166, 0.0557], ["Ga", 0.8335, 0.4994, 0.0554], ["Ga", 0.9988, 0.8329, 0.0558], ["Ga", 0.0007, 0.3338, 0.0559], ["N", 0.0, 0.5, 0.0694], ["N", 0.1667, 0.8333, 0.0694], ["N", 0.0, 0.0, 0.0694], ["N", 0.1667, 0.3333, 0.0694], ["N", 0.3333, 0.6667, 0.0694], ["N", 0.3333, 0.1667, 0.0694], ["N", 0.5, 0.5, 0.0694], ["N", 0.6667, 0.8333, 0.0694], ["N", 0.5, 0.0, 0.0694], ["N", 0.6667, 0.3333, 0.0694], ["N", 0.8333, 0.6667, 0.0694], ["N", 0.8333, 0.1667, 0.0694], ["Ga", 0.0, 0.5, 0.1114], ["Ga", 0.1667, 0.8333, 0.1114], ["Ga", 0.0, 0.0, 0.1114], ["Ga", 0.1667, 0.3333, 0.1114], ["Ga", 0.3333, 0.6667, 0.1114], ["Ga", 0.3333, 0.1667, 0.1114], ["Ga", 0.5, 0.5, 0.1114], ["Ga", 0.6667, 0.8333, 0.1114], ["Ga", 0.5, 0.0, 0.1114], ["Ga", 0.6667, 0.3333, 0.1114], ["Ga", 0.8333, 0.6667, 0.1114], ["Ga", 0.8333, 0.1667, 0.1114], ["N", 0.1667, 0.6667, 0.1252], ["N", 0.3333, 1.0, 0.1252], ["N", 0.1667, 0.1667, 0.1252], ["N", 0.3333, 0.5, 0.1252], ["N", 0.5, 0.8333, 0.1252], ["N", 0.5, 0.3333, 0.1252], ["N", 0.6667, 0.6667, 0.1252], ["N", 0.8333, 1.0, 0.1252], ["N", 0.6667, 0.1667, 0.1252], ["N", 0.8333, 0.5, 0.1252], ["N", 0.0, 0.8333, 0.1252], ["N", 1.0, 0.3333, 0.1252], ["Ga", 0.1667, 0.6667, 0.1671], ["Ga", 0.3333, 1.0, 0.1671], ["Ga", 0.1667, 0.1667, 0.1671], ["Ga", 0.3333, 0.5, 0.1671], ["Ga", 0.5, 0.8333, 0.1671], ["Ga", 0.5, 0.3333, 0.1671], ["Ga", 0.6667, 0.6667, 0.1671], ["Ga", 0.8333, 1.0, 0.1671], ["Ga", 0.6667, 0.1667, 0.1671], ["Ga", 0.8333, 0.5, 0.1671], ["Ga", 0.0, 0.8333, 0.1671], ["Ga", 1.0, 0.3333, 0.1671], ["N", 0.0, 0.5, 0.1809], ["N", 0.1667, 0.8333, 0.1809], ["N", 0.0, 0.0, 0.1809], ["N", 0.1667, 0.3333, 0.1809], ["N", 0.3333, 0.6667, 0.1809], ["N", 0.3333, 0.1667, 0.1809], ["N", 0.5, 0.5, 0.1809], ["N", 0.6667, 0.8333, 0.1809], ["N", 0.5, 0.0, 0.1809], ["N", 0.6667, 0.3333, 0.1809], ["N", 0.8333, 0.6667, 0.1809], ["N", 0.8333, 0.1667, 0.1809], ["Ga", 0.0, 0.5, 0.2228], ["Ga", 0.1667, 0.8333, 0.2228], ["Ga", 0.0, 0.0, 0.2228], ["Ga", 0.1667, 0.3333, 0.2228], ["Ga", 0.3333, 0.6667, 0.2228], ["Ga", 0.3333, 0.1667, 0.2228], ["Ga", 0.5, 0.5, 0.2228], ["Ga", 0.6667, 0.8333, 0.2228], ["Ga", 0.5, 0.0, 0.2228], ["Ga", 0.6667, 0.3333, 0.2228], ["Ga", 0.8333, 0.6667, 0.2228], ["Ga", 0.8333, 0.1667, 0.2228], ["N", 0.1667, 0.6667, 0.2366], ["N", 0.3333, 1.0, 0.2366], ["N", 0.1667, 0.1667, 0.2366], ["N", 0.3333, 0.5, 0.2366], ["N", 0.5, 0.8333, 0.2366], ["N", 0.5, 0.3333, 0.2366], ["N", 0.6667, 0.6667, 0.2366], ["N", 0.8333, 1.0, 0.2366], ["N", 0.6667, 0.1667, 0.2366], ["N", 0.8333, 0.5, 0.2366], ["N", 0.0, 0.8333, 0.2366], ["N", 1.0, 0.3333, 0.2366], ["H", 0.3333, 1.0, 0.2585], ["H", 0.1667, 0.1667, 0.2585], ["H", 0.3333, 0.5, 0.2585], ["H", 0.5, 0.8333, 0.2585], ["H", 0.6667, 0.6667, 0.2585], ["H", 0.6667, 0.1667, 0.2585], ["H", 0.8333, 0.5, 0.2585], ["H", 0.0, 0.8333, 0.2585], ["H", 1.0, 0.3333, 0.2585], ["Ho", 0.6789, 0.054, 0.937], ["Ga", 0.7425, 0.6284, 0.7248], ["O", 0.0926, 0.9157, 0.7657], ["Ho", 0.0131, 0.3659, 0.6628], ["O", 0.7519, 0.0086, 0.8345], ["O", 0.839, 0.9746, 0.6903], ["Ga", 0.3709, 0.7066, 0.7098], ["Ga", 0.4302, 0.0407, 0.7724], ["O", 0.2503, 0.9326, 0.9094], ["O", 0.4996, 0.5114, 0.9586], ["O", 0.5699, 0.527, 0.743], ["O", 0.6784, 0.1619, 0.6918], ["O", 0.4686, 0.9072, 0.8594], ["Ho", 0.1503, 0.8398, 0.7228], ["Ga", 0.8073, 0.8721, 0.8298], ["O", 0.016, 0.4851, 0.9596], ["Ga", 0.5455, 0.1646, 0.6635], ["Ho", 0.3334, 0.9847, 0.8335], ["O", 0.6903, 0.3167, 0.9611], ["O", 0.7371, 0.9786, 0.8968], ["O", 0.4322, 0.1421, 0.6942], ["Ga", 0.4886, 0.6701, 0.943], ["Ga", 0.228, 0.446, 0.8229], ["O", 0.9098, 0.0136, 0.7962], ["O", 0.1543, 0.8362, 0.9619], ["O", 0.0642, 0.2421, 0.6912], ["O", 0.9251, 0.4649, 0.8586], ["O", 0.9547, 0.9488, 0.8557], ["O", 0.86, 0.167, 0.9628], ["O", 0.0412, 0.6414, 0.9138], ["O", 0.2815, 0.7944, 0.6936], ["O", 0.9449, 0.8305, 0.9083], ["O", 0.5078, 0.5106, 0.6435], ["O", 0.7006, 0.8688, 0.6419], ["Ga", 0.4859, 0.4329, 0.9211], ["O", 0.6208, 0.3947, 0.9061], ["Ga", 0.3414, 0.4564, 0.6657], ["O", 0.488, 0.456, 0.7978], ["O", 0.3397, 0.8698, 0.7943], ["O", 0.0625, 0.126, 0.9061], ["Ga", 0.315, 0.717, 0.774], ["O", 0.72, 0.0611, 0.752], ["Ga", 0.0145, 0.0721, 0.7062], ["O", 0.002, 0.5336, 0.641], ["Ho", 0.1613, 0.1432, 0.7784], ["O", 0.503, 0.6012, 0.9078], ["O", 0.9519, 0.413, 0.7031], ["Ho", 0.2216, 0.2136, 0.8676], ["Ga", 0.7684, 0.3464, 0.8356], ["O", 0.3194, 0.6442, 0.9588], ["O", 0.673, 0.657, 0.6897], ["O", 0.8191, 0.2573, 0.8083], ["O", 0.4853, 0.9972, 0.6427], ["O", 0.016, 0.9958, 0.9602], ["Ga", 0.4631, 0.2775, 0.806], ["O", 0.6252, 0.7039, 0.8433], ["O", 0.1498, 0.0267, 0.7014], ["Ga", 0.8712, 0.0322, 0.652], ["Ga", 0.7782, 0.2397, 0.7693], ["Ga", 0.6645, 0.0318, 0.8648], ["O", 0.1052, 0.2813, 0.8054], ["O", 0.2812, 0.3504, 0.7512], ["Ga", 0.39, 0.9045, 0.8947], ["O", 0.1476, 0.3013, 0.9602], ["O", 0.1265, 0.4374, 0.9107], ["Ga", 0.9858, 0.8257, 0.9471], ["Ga", 0.6631, 0.5122, 0.6631], ["O", 0.3526, 0.1575, 0.6406], ["Ga", 0.3277, 0.8275, 0.6557], ["Ga", 0.4248, 0.5232, 0.7649], ["Ga", 0.99, 0.5542, 0.7667], ["O", 0.8482, 0.6563, 0.9604], ["O", 0.0209, 0.0243, 0.6402], ["Ga", 0.9823, 0.3618, 0.8826], ["O", 0.808, 0.7293, 0.8068], ["Ga", 0.7691, 0.3403, 0.7104], ["O", 0.6526, 0.3383, 0.6444], ["Ga", 0.6419, 0.5741, 0.8205], ["Ga", 0.1834, 0.6111, 0.9285], ["Ga", 0.5494, 0.2245, 0.8874], ["Ga", 0.9064, 0.9725, 0.892], ["Ga", 0.9144, 0.7785, 0.7738], ["O", 0.5321, 0.0729, 0.9089], ["O", 0.551, 0.8525, 0.6993], ["O", 0.6447, 0.409, 0.8293], ["O", 0.0051, 0.1266, 0.7435], ["Ho", 0.4256, 0.6451, 0.8678], ["O", 0.3205, 0.2835, 0.9115], ["O", 0.1421, 0.796, 0.8557], ["O", 0.5188, 0.1409, 0.8058], ["O", 0.4725, 0.9857, 0.9617], ["Ho", 0.1117, 0.3723, 0.7289], ["O", 0.4186, 0.6824, 0.7466], ["Ga", 0.6725, 0.8131, 0.6803], ["O", 0.1948, 0.3767, 0.6401], ["O", 0.2109, 0.5769, 0.8457], ["Ho", 0.8211, 0.47, 0.9322], ["O", 0.3569, 0.3314, 0.6891], ["O", 0.3865, 0.1435, 0.8678], ["O", 0.8566, 0.2915, 0.9142], ["O", 0.6702, 0.281, 0.7457], ["O", 0.1626, 0.6644, 0.7494], ["O", 0.6325, 0.8365, 0.9582], ["O", 0.3089, 0.1417, 0.96], ["O", 0.1645, 0.8237, 0.6414], ["Ga", 0.9256, 0.1713, 0.8219], ["Ho", 0.4665, 0.3121, 0.7273], ["Ga", 0.9947, 0.6833, 0.6591], ["O", 0.353, 0.6891, 0.6412], ["Ga", 0.0782, 0.7951, 0.8921], ["O", 0.9953, 0.6039, 0.804], ["O", 0.9769, 0.7148, 0.696], ["O", 0.2764, 0.1526, 0.82], ["O", 0.8561, 0.1816, 0.6399], ["O", 0.3339, 0.4277, 0.8524], ["Ga", 0.073, 0.6183, 0.8386], ["Ga", 0.2834, 0.1489, 0.6758], ["Ga", 0.8352, 0.9867, 0.7589], ["O", 0.3258, 0.5737, 0.7937], ["O", 0.8233, 0.6446, 0.6417], ["O", 0.0039, 0.243, 0.8585], ["O", 0.4294, 0.9584, 0.7391], ["O", 0.2745, 0.5287, 0.6946], ["O", 0.9577, 0.3771, 0.7598], ["O", 0.3757, 0.1748, 0.7658], ["Ga", 0.175, 0.1736, 0.9386], ["O", 0.8766, 0.6216, 0.7514], ["O", 0.8066, 0.8163, 0.7466], ["Ga", 0.002, 0.321, 0.9423], ["Ga", 0.5932, 0.0201, 0.7191], ["Ga", 0.3194, 0.9882, 0.9471], ["O", 0.3477, 0.73, 0.9058], ["O", 0.6852, 0.445, 0.7001], ["O", 0.6796, 0.2085, 0.8635]]}, "definitions": "The barrier for holes is the channel's valence edge less the insulator's, and that for electrons is the insulator's conduction edge less the channel's. By our own rule, the glass's valence edge passes over one filled level for every 20 anions, which in oxides usually puts it 0.2 to 0.7 eV under the highest, and with nitrogen can put it further. Its conduction edge passes over up to as many empty levels that are spread over fewer than ten atoms.", "run_times": ["r²SCAN and HSE06 on the channel's crystal in our DFT code (4 atoms): 11 s on 16 vCPUs (Intel Xeon).", "melt, quench and vibrations of the glass with PET-MAD, 6 runs (115 atoms): 1,730 to 2,681 s each on 4 vCPUs (AMD EPYC).", "r²SCAN relaxation of the glass in our DFT code, 6 runs (115 atoms): 119 to 554 s each on 16 vCPUs (AMD EPYC, Intel Xeon).", "levels of the glass in our DFT code, once with HSE06 and twice with dielectric-dependent PBE0, 6 runs (115 atoms): 559 to 758 s each on 16 vCPUs (Intel Xeon).", "melt and quench of the insulator on the channel with PET-MAD, 10 runs (302 atoms): 1,164 to 4,135 s each on 16 vCPUs (AMD EPYC).", "r²SCAN relaxation of the stack in our DFT code, 10 runs (392 atoms): 385 to 865 s each on 16 vCPUs (AMD EPYC, Intel Xeon)."]}